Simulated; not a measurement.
{"formula": "YMg", "space_group": "Cmmm", "property": "magnetic ground state among collinear orders", "method": {"name": "r²SCAN", "program": "dft", "known_error": "On metals with no moment on V to Ni or in an f shell in our tests, it told rightly whether a magnet has a net moment or is an antiferromagnet in 4 of 7, gave moments to 7 of 18 that have no magnetic order, and made weak magnets' moments several times too large. Its competing phases and elements may have used any of our builds. Put on one zero, their energies agreed within 0.13 meV per atom in nine of ten, but about one magnetic run in fifty ended in another state."}, "notes": ["The moments are spins alone, and a site's is that within a sphere whose radius is about 0.4 of its atom's shortest bond.", "A label such as Y3 counts that element's sites, in the structure's order.", "r²SCAN can give a metal moments that are too large, or that the real one lacks, and can choose the wrong order."], "caution": "Some of these results are doubtful; see the notes after them.", "structure": {"cell": {"a": 5.209, "b": 20.677, "c": 5.178}, "sites": [["Y", "2a", 0, 0, 0], ["Y", "4i", 0, 0.1927, 0], ["Y", "4j", 0, 0.3119, 0.5], ["Mg", "2c", 0.5, 0, 0.5], ["Mg", "4i", 0, 0.4103, 0], ["Mg", "4j", 0, 0.0895, 0.5]], "relaxed_in": "r²SCAN", "starting_structure": "a calculated one from the Open Quantum Materials Database"}, "values": {"magnetic_order": "antiferromagnetic", "kind_of_order_is_decided_in_this_method": true, "net_moment_μB_per_formula_unit": 0.0, "site_moments_μB": {"Y3": [0.26, -0.26]}, "list_of_orders": [{"order": "the ground state's order (spins opposed in half of the Y3–Y3 pairs at 5.18 Å and all at 7.85 Å)", "energy_meV_per_magnetic_atom": -13.4}, {"order": "spins opposed in half of the Y3–Y3 pairs at 5.18 Å and none at 7.85 Å", "energy_meV_per_magnetic_atom": -10.4}, {"order": "parallel spins (0.3 μB on Y)", "energy_meV_per_magnetic_atom": 0}]}, "ground_state": {"method": "r²SCAN", "program": "dft", "energy_above_hull_meV_per_atom": 42}, "notes_on_the_results": {"notes": ["By their coarse meshes of k-points, the list's energies can be several meV off.", "The crystal lies 42 meV per atom above another structure of this formula, a measured one (COD 1539461) in space group Pm-3m.", "Spins are parallel out to 3.65 Å, and opposed in all of the Y3–Y3 pairs at 5.18 Å and in none at 5.21 Å.", "This is the lowest state found from 24 collinear starts. The list's distances and energies, per magnetic atom, are from rougher runs with fewer k-points, on the structure relaxed from parallel spins. With the two compared states relaxed and with the full k-points, this state lies 18.1 meV per magnetic atom below parallel spins. The list leaves out further states, from +10.2 up. The atoms that count as magnetic here are 2/5 of the Y."]}}